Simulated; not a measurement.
{"formula": "C16H40As2N2Se6", "space_group": "P-1", "property": "relaxed structure and formation energy", "method": {"name": "r²SCAN+rVV10", "program": "dft", "known_error": "On molecular and organic crystals with hydrogen in our tests, none with a Hubbard U, it put 14 formation energies 0.1 eV per atom below their measured enthalpies, and made volumes 5% too small, on average. Its competing phases and elements may have used any of our builds. Put on one zero, their energies agreed within 0.13 meV per atom in nine of ten, but about one magnetic run in fifty ended in another state."}, "notes": ["The hull is built from a list of measured and predicted phases of these elements, in the same method. Most of those were relaxed by a learned potential and then loosely by DFT, which in a few left the potential's cell as it was.", "The formation energy leaves out zero-point energy, which matters with so much hydrogen.", "The cohesive energy is relative to free atoms, and not to free molecules.", "An organic compound can lie far above the hull and still keep, since its bonds change only over high barriers.", "The groups are judged by their atoms' distances, and leave out bonds to metals.", "A label such as C1 counts that element's sites, in the structure's order.", "Our list of phases has no other structure of this formula, so none was compared.", "In a crystal of molecules, the gap in r²SCAN+rVV10 was typically 35 to 45% narrower than by G₀W₀ in our tests."], "values": {"formation_energy_eV_per_atom": -0.159, "energy_above_hull_meV_per_atom": 67, "cohesive_energy_eV_per_atom": 3.93, "band_gap_eV": 2.42, "gap_is_direct": false, "least_direct_gap_eV": 2.43, "density_g_per_cm3": 2.13, "volume_Å3_per_atom": 10.46, "magnetic_order": "none", "covalent_groups_of_non_metals_per_formula_unit": {"C8H20N": 2, "As2Se6": 1}, "dimensions_of_bonding": 0, "is_polar": false, "nearest_neighbours_Å": {"C–H": 1.09, "C–N": 1.51, "As–Se": 2.3, "Se–Se": 2.36}, "neighbours": {"C1, C4, C6 and C7": "2 H at 1.09 Å (107 to 109° apart), 1 C at 1.51 Å and 1 N at 1.51 to 1.52 Å (C–C–N 115 to 116°)", "C2, C3, C5 and C8": "3 H at 1.09 Å and 1 C at 1.51 Å", "H1, H2, H3, H4, H5, H6, H7, H8, H9, H10, H11, H12, H13, H14, H15, H16, H17, H18, H19 and H20": "1 C at 1.09 Å", "As": "3 Se (1 at 2.30, 1 at 2.43 and 1 at 2.44 Å) [AsSe₃ trigonal pyramid]", "N": "4 C (1 at 1.51 and 3 at 1.52 Å)", "Se1": "1 As at 2.30 Å", "Se2 and Se3": "1 Se at 2.36 Å and 1 As at 2.43 to 2.44 Å (Se–Se–As 98 to 102°)"}, "lowest_mixture_of_other_formulas": [{"formula": "CH4", "space_group": "I-43m", "share_of_atoms": 0.621, "formation_energy_eV_per_atom": -0.258, "structure_is_from": "the Materials Project"}, {"formula": "(NH4)2Se5", "space_group": "P2_1/c", "share_of_atoms": 0.136, "formation_energy_eV_per_atom": -0.278, "structure_is_by_analogy": true}, {"formula": "C", "share_of_atoms": 0.118}, {"formula": "As2Se3", "space_group": "P2_1/c", "share_of_atoms": 0.076, "formation_energy_eV_per_atom": -0.137, "structure_is_from": "the Materials Project"}, {"formula": "NH3", "space_group": "P2_13", "share_of_atoms": 0.049, "formation_energy_eV_per_atom": -0.365, "structure_is_from": "the Materials Project"}], "energy_above_that_mixture_meV_per_atom": 67}, "structure": {"cell": {"a": 7.413, "b": 8.302, "c": 12.759, "alpha": 98.34, "beta": 96.82, "gamma": 114.87}, "sites": [["C", "2i", 0.0033, 0.2017, 0.3271], ["C", "2i", 0.1201, 0.3551, 0.4252], ["C", "2i", 0.263, 0.9703, 0.8996], ["C", "2i", 0.2685, 0.707, 0.7147], ["C", "2i", 0.2976, 0.0975, 0.5763], ["C", "2i", 0.3165, 0.0202, 0.7943], ["C", "2i", 0.3183, 0.9332, 0.6024], ["C", "2i", 0.4888, 0.7551, 0.7556], ["H", "2i", 0.028, 0.0823, 0.333], ["H", "2i", 0.0529, 0.2463, 0.2547], ["H", "2i", 0.0748, 0.3204, 0.5004], ["H", "2i", 0.1116, 0.4803, 0.415], ["H", "2i", 0.102, 0.9231, 0.9004], ["H", "2i", 0.1423, 0.0809, 0.5672], ["H", "2i", 0.1749, 0.6435, 0.7707], ["H", "2i", 0.2103, 0.6096, 0.6374], ["H", "2i", 0.2491, 0.8187, 0.5329], ["H", "2i", 0.2796, 0.3833, 0.433], ["H", "2i", 0.2657, 0.1203, 0.7756], ["H", "2i", 0.307, 0.8677, 0.9214], ["H", "2i", 0.3454, 0.0948, 0.9622], ["H", "2i", 0.3953, 0.2211, 0.6371], ["H", "2i", 0.3443, 0.1153, 0.4992], ["H", "2i", 0.411, 0.1778, 0.297], ["H", "2i", 0.4799, 0.0792, 0.7987], ["H", "2i", 0.452, 0.1591, 0.1632], ["H", "2i", 0.479, 0.9683, 0.6249], ["H", "2i", 0.4969, 0.6278, 0.76], ["As", "2i", 0.1037, 0.7428, 0.1283], ["N", "2i", 0.2247, 0.8644, 0.6959], ["Se", "2i", 0.0954, 0.7758, 0.3092], ["Se", "2i", 0.2312, 0.5158, 0.1278], ["Se", "2i", 0.2557, 0.4484, 0.9454]], "relaxed_in": "r²SCAN+rVV10", "before_relaxation": {"source": "a measured one from the Crystallography Open Database", "space_group": "P-1", "cell": {"a": 7.465, "b": 8.418, "c": 12.873, "alpha": 99.46, "beta": 96.61, "gamma": 114.67}, "sites": [["C", "2i", 0.0015, 0.1967, 0.3226], ["C", "2i", 0.1182, 0.3487, 0.4217], ["C", "2i", 0.2584, 0.9765, 0.9044], ["C", "2i", 0.2646, 0.7119, 0.7198], ["C", "2i", 0.2974, 0.0923, 0.5814], ["C", "2i", 0.3158, 0.0237, 0.8003], ["C", "2i", 0.3199, 0.9351, 0.608], ["C", "2i", 0.4848, 0.7602, 0.7599], ["H", "2i", 0.0281, 0.0933, 0.331], ["H", "2i", 0.0544, 0.2364, 0.2595], ["H", "2i", 0.0706, 0.3105, 0.4854], ["H", "2i", 0.0976, 0.454, 0.4136], ["H", "2i", 0.112, 0.9273, 0.8969], ["H", "2i", 0.1541, 0.0604, 0.5602], ["H", "2i", 0.187, 0.6581, 0.7727], ["H", "2i", 0.2142, 0.6189, 0.6514], ["H", "2i", 0.26, 0.8349, 0.5429], ["H", "2i", 0.262, 0.38, 0.4302], ["H", "2i", 0.2753, 0.1176, 0.7867], ["H", "2i", 0.3021, 0.8868, 0.9205], ["H", "2i", 0.3242, 0.085, 0.9632], ["H", "2i", 0.3587, 0.1937, 0.6447], ["H", "2i", 0.3647, 0.1263, 0.522], ["H", "2i", 0.4372, 0.1916, 0.2934], ["H", "2i", 0.4642, 0.0761, 0.8099], ["H", "2i", 0.4635, 0.1491, 0.1718], ["H", "2i", 0.4654, 0.9679, 0.6262], ["H", "2i", 0.497, 0.6523, 0.7708], ["As", "2i", 0.1044, 0.7339, 0.1299], ["N", "2i", 0.2231, 0.8672, 0.7011], ["Se", "2i", 0.0948, 0.7714, 0.3093], ["Se", "2i", 0.2286, 0.5106, 0.1258], ["Se", "2i", 0.2502, 0.4518, 0.9438]]}}, "measured": ["Measured at 113 K: a = 7.465 Å, b = 8.418 Å, c = 12.873 Å, α = 99.46°, β = 96.61° and γ = 114.67° (Inorganic Chemistry, 1998; COD 4322776). The relaxed volume is 2.7% smaller. In the measured cell, the relaxed fractional coordinates put every atom but H within 0.10 Å of its measured place, and every H within 0.32 Å. A measured place of H is often rough, above all where it was found with X-rays, which hardly see H and put it too near the atom that it is bonded to."], "notes_on_the_results": {"notes": ["DFT reaches this structure both by itself and after a learned potential has taken the relaxation's first steps. No distortion of lower symmetry was looked for, except any that an order of spins or orbitals brings, so the crystal may be unstable against one.", "The strongest bonds, judged by their lengths, form separate C₈H₂₀N and As₂Se₆ groups, and the shortest contact between those is H–H at 2.30 Å. That joins two of one kind of part, and not parts of different kinds. Between atoms other than H it is Se–Se at 3.41 Å.", "The formation energy is relative to graphite, H₂ molecules, grey As, N₂ molecules and trigonal Se.", "No moments survive from a start with parallel spins.", "The band gap is indirect, from the zone-boundary point k = (0, 0.5, −0.5) to the zone-boundary point k = (0, 0.5, 0). At their nearest, the two edges' k-points lie 0.25 Å⁻¹ apart. The least direct gap lies at the zone-boundary point k = (0, 0.5, −0.5). Here k is in the reciprocal axes of the conventional cell."]}, "run_times": {"relaxation_and_ground_state": ["The learned potential PET-MAD, first guess at the structure, which DFT may not use (66 atoms): 34 s on 4 vCPUs (Intel Xeon).", "r²SCAN+rVV10 single point, 2 runs (66 atoms, 18 k-points, spin-polarised): 13 to 18 s each on 16 vCPUs (AMD EPYC).", "r²SCAN+rVV10 relaxation, 4 runs (66 atoms): from 21 s (12 k-points, 6 steps) to 39 s (18 k-points, 13 steps) on 16 vCPUs (AMD EPYC), summing to 2.0 min.", "r²SCAN+rVV10 single point with band energies, 3 runs (66 atoms, 18 k-points): from 12 s (bands at 15 k-points) to 33 s (bands at 95 k-points) on 16 vCPUs (AMD EPYC), summing to 75 s.", "Together these used 62 vCPU-minutes."]}}